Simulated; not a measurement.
{"formula": "La3IrC4", "space_group": "C2/m", "property": "relaxed structure and formation energy", "method": {"name": "r²SCAN", "program": "dft", "known_error": "On alloys and other crystals with few anions or none in our tests, it missed measured formation enthalpies by 0.05 eV per atom and volumes by 1.5% on average. Its competing phases and elements may have used any of our builds. Put on one zero, their energies agreed within 0.13 meV per atom in nine of ten, but about one magnetic run in fifty ended in another state."}, "notes": ["A learned potential took the relaxation's first steps, and DFT finished it. No distortion of lower symmetry was looked for, except any that an order of spins or orbitals brings, so the crystal may be unstable against one.", "The values with spin–orbit coupling rest on a further run, with no atom moved. All the others leave it out.", "The hull is built from a list of measured and predicted phases of these elements, in the same method. Most of those were relaxed by a learned potential and then loosely by DFT, which in a few left the potential's cell as it was.", "In our tests the cohesive energies of 22 transition metals missed by 0.4 eV per atom on average, and a compound carries its elements' errors in proportion.", "The states at the Fermi level are averaged over about 0.1 eV.", "A label such as La1 counts that element's sites, in the structure's order.", "The formation energy is relative to double hcp La, fcc Ir and graphite.", "Our list of phases has no other structure of this formula, so none was compared."], "values": {"formation_energy_eV_per_atom": -0.439, "energy_above_hull_meV_per_atom": 5, "cohesive_energy_eV_per_atom": 6.61, "band_gap_eV": 0.0, "states_at_fermi_level_per_eV_per_atom": 0.2, "unenhanced_sommerfeld_coefficient_mJ_per_K2_per_mol_of_atoms": 0.47, "density_g_per_cm3": 7.56, "volume_Å3_per_atom": 18.04, "magnetic_order": "none", "formation_energy_with_spin_orbit_eV_per_atom": -0.434, "band_gap_with_spin_orbit_eV": 0.0, "states_at_fermi_level_with_spin_orbit_per_eV_per_atom": 0.19, "dimensions_of_bonding": 3, "is_polar": false, "nearest_neighbours_Å": {"C–C": 1.33, "Ir–C": 1.96, "La–C": 2.58}, "neighbours": {"La1": "4 C at 2.84 Å, 4 Ir at 2.96 Å and 6 La (2 at 3.40, 2 at 3.89 and 2 at 3.99 Å) [4 more C at 3.48 Å]", "La2": "7 C at 2.58 to 3.01 Å, 8 La (1 at 3.40 and 7 at 3.83 to 3.99 Å) and 2 Ir at 3.54 Å", "Ir": "2 C at 1.96 Å (180° apart) and 8 La (4 at 2.96 and 4 at 3.54 Å)", "C1": "1 C at 1.33 Å and 5 La (1 at 2.58, 2 at 2.91 and 2 at 3.01 Å)", "C2": "1 C at 1.33 Å, 1 Ir at 1.96 Å (C–C–Ir 179°) and 4 La (2 at 2.75 and 2 at 2.84 Å)"}, "shortest_distances_of_other_pairs_Å": {"Ir–Ir": 3.89}, "lowest_mixture_of_other_formulas": [{"formula": "LaC2", "space_group": "C2/c", "share_of_atoms": 0.75, "formation_energy_eV_per_atom": -0.324, "structure_is_from": "Alexandria"}, {"formula": "LaIr", "space_group": "P6_3/mmc", "share_of_atoms": 0.25, "formation_energy_eV_per_atom": -0.8, "structure_is_from": "Alexandria"}], "energy_above_that_mixture_meV_per_atom": 5}, "structure": {"cell": {"a": 16.858, "b": 3.888, "c": 4.457, "beta": 98.9}, "sites": [["La", "2a", 0, 0, 0], ["La", "4i", 0.1752, 0, 0.7126], ["Ir", "2d", 0, 0.5, 0.5], ["C", "4i", 0.3301, 0, 0.7751], ["C", "4i", 0.3993, 0, 0.6685]], "relaxed_in": "r²SCAN", "before_relaxation": {"source": "a calculated one from the Alexandria database", "space_group": "P-1", "cell": {"a": 3.881, "b": 4.461, "c": 8.672, "alpha": 98.88, "beta": 102.4, "gamma": 90.15}, "sites": [["La", "1a", 0, 0, 0], ["La", "2i", 0.1755, 0.7118, 0.351], ["Ir", "1e", 0.5, 0.5, 0], ["C", "2i", 0.3287, 0.7755, 0.6592], ["C", "2i", 0.4002, 0.6699, 0.7979]]}}, "notes_on_the_results": {"notes": ["The crystal's relaxation began in space group P-1 with 8 atoms in the primitive cell, and ended within 0.03 Å of the higher symmetry of space group C2/m.", "Through its 4 C, La1 shares edges with 4 La, and corners with 4 La (La–C–La 169°). Through its 7 C, La2 shares faces with 2 La, edges with 7 La, and corners with 6 La. That count leaves out Ir.", "The LaC₂ in the mixture lies 2 meV per atom below a measured form, which is in space group I4/mmm (COD 4124622).", "The relaxed crystal is itself among the listed phases, one from Alexandria.", "No lower state came from starting with parallel spins.", "It has no gap, as the valence and conduction bands overlap, by at least 0.47 eV.", "With spin–orbit coupling it has no gap, as the valence and conduction bands overlap by at least 0.43 eV. Without it there is none, as they overlap by at least 0.47 eV. The two overlaps come from different k-points, so a change in them needn't all be the coupling's."]}, "run_times": {"relaxation_and_ground_state": ["The learned potential PET-MAD, first guess at the structure, which DFT may not use (8 atoms): 13 s on 4 vCPUs (AMD EPYC).", "r²SCAN single point, 2 runs (8 atoms): 15 s (72 k-points, spin-polarised) and 16 s (252 k-points, light settings) on 4 vCPUs (AMD EPYC).", "r²SCAN single point, 2 runs (8 atoms, 252 k-points, spin-polarised, light settings): 11 to 13 s each on 16 vCPUs (AMD EPYC).", "r²SCAN relaxation, 2 runs (8 atoms): 19 s (280 k-points, 9 steps) and 35 s (630 k-points, 7 steps) on 16 vCPUs (AMD EPYC).", "r²SCAN single point with band energies, 3 runs (8 atoms, 320 k-points): from 9 s (bands at 83 k-points) to 17 s (bands at 818 k-points) on 16 vCPUs (AMD EPYC), summing to 37 s.", "r²SCAN single point with density of states (8 atoms, 144 k-points, 1,152-point k-mesh for the density of states): 9 s on 16 vCPUs (AMD EPYC).", "r²SCAN+SOC single point with density of states (8 atoms, 144 k-points, 1,152-point k-mesh for the density of states): 34 s on 16 vCPUs (AMD EPYC).", "r²SCAN+SOC single point with band energies (8 atoms, 144 k-points, bands at 16 k-points): 14 s on 16 vCPUs (AMD EPYC).", "Together these used 49 vCPU-minutes."]}}